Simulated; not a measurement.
{"formula": "CsCdAlCl6", "space_group": "P312", "property": "refractive index and optical absorption", "method": {"name": "r²SCAN+rVV10 by independent particles, moved to HSE06's gap, without excitons, local fields, phonons or spin–orbit coupling", "program": "dft", "known_error": "In our tests on 54 crystals with direct gaps over 1.2 eV, it missed the refractive index measured below the gap by 3% on average, while Abbe numbers were about a quarter too high, and absorption near the edge was often only half the measured."}, "notes": ["The onsets rest on HSE06's gap, which is too narrow in such halides, and leave out excitons, which lower a real edge and so take back part of that error. In our tests on five, that gap lay from 1.5 eV under the measured edge of absorption to 0.3 above it.", "The remaining notes are on the crystal's structure and ground state.", "The gap of a halide in r²SCAN+rVV10 is typically 25 to 35% too narrow, by our tests."], "values": {"refractive_index_at_long_wavelengths": 1.66, "electronic_permittivity": 2.75, "refractive_index_at_589_nm": 1.68, "refractive_index_at_589_nm_by_polarisation": {"across c": 1.69, "along c": 1.67}, "birefringence_at_long_wavelengths": 0.014, "birefringence_at_589_nm": 0.016, "abbe_number": 45, "onset_of_direct_absorption_at_1_per_μm_eV": 6.07, "onset_above_band_gap_eV": 0.35, "onset_of_direct_absorption_at_10_per_μm_eV": 6.43, "direct_absorption_at_589_nm_per_μm": 0, "efficiency_of_an_ideal_solar_cell_0.5_μm_thick_by_direct_absorption_percent": 0.0}, "structure": {"cell": {"a": 6.459, "c": 7.688}, "sites": [["Cs", "1a", 0, 0, 0], ["Cd", "1d", "1/3", "2/3", 0.5], ["Al", "1f", "2/3", "1/3", 0.5], ["Cl", "6l", 0.3817, 0.0331, 0.6788]], "relaxed_in": "r²SCAN+rVV10", "starting_structure": "a calculated one from the Alexandria database"}, "ground_state": {"method": "r²SCAN+rVV10", "program": "dft", "energy_above_hull_meV_per_atom": 79, "magnetic_order": "none"}, "notes_on_the_results": {"notes": ["Every transition is moved up by 0.78 eV, which makes the least direct gap 5.73 eV, as in HSE06. That is also its band gap, to within 0.02 eV.", "The transition across r²SCAN+rVV10's least direct gap, at Γ, is weak: its Kane energy 2|p|²/m is 0.34 eV, as a mean over polarisations (0.51 across c and 0.00 along c). That is summed over the 2 transitions within about 0.03 eV of the lowest. The first transition at that point whose mean Kane energy is 1 eV or more lies 0.38 eV higher.", "Direct absorption that is under 1 per μm, but can still matter in a thick piece, begins at the least direct gap of 5.73 eV.", "Some polarisation reaches 1 per μm at 5.97 eV, and at 6.32 eV all of them do, a spread of 0.36 eV. By axis, it is first reached at 5.97 eV across c and 6.32 eV along c.", "Up to 13 eV, the mean ε₂, smoothed by 0.1 eV, has peaks of 1.8 at 7.2 eV, 1.4 at 7.8 eV and 4.8 at 9.7 eV."]}, "run_times": {"this_property": ["HSE06 single point with band energies (9 atoms, 3×3×3 k-mesh, bands at 4 k-points): 25 s on 16 vCPUs (Intel Xeon).", "r²SCAN+rVV10 single point with independent-particle optics (9 atoms, 81 k-points, 86 bands, k·p interpolation between the k-points): 49 s on 4 vCPUs (Intel Xeon).", "r²SCAN+rVV10 single point with independent-particle optics (9 atoms, 81 k-points, 1 k-point for the optics, 27 empty bands): 32 s on 4 vCPUs (Intel Xeon).", "Together these used 12 vCPU-minutes."]}}